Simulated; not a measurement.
{"formula": "Zn11Ga17Al", "space_group": "Cm", "property": "plasma frequency and Fermi velocity", "method": {"name": "r²SCAN", "program": "The DFT code and BoltzTraP2 26.3.1", "known_error": "In our tests on 28 metals, its plasma frequencies missed the measured ones by 13% in the median and were mostly too high, most of all in the magnets Fe and FeSn, at 1.7 and 2.6 times the measured."}, "notes": ["BoltzTraP2 interpolated the bands from 7216 irreducible k-points. The sums over the Fermi surface are at 300 K, without spin–orbit coupling. The plasma frequency is Drude's, unscreened. All electrons are taken to have one mean free path λ, which isn't calculated. Correlations that make electrons heavier are left out."], "caution": "Some of these results are doubtful; see the notes after them.", "values": {"plasma_frequency_eV": 4.57, "rms_fermi_velocity_1e5_m_per_s": 6.64, "resistivity_times_mean_free_path_1e-16_ohm_m2": 16.8, "lowest_plasma_frequency_eV": 4.39, "highest_plasma_frequency_eV": 4.68, "resistivity_times_mean_free_path_along_best_axis_1e-16_ohm_m2": 16.0, "resistivity_times_mean_free_path_along_worst_axis_1e-16_ohm_m2": 18.2}, "structure": {"cell": {"a": 9.893, "b": 14.108, "c": 8.614, "beta": 126.13}, "sites": [["Zn", "2a", 0, 0, 0], ["Zn", "4b", 0.0133, 0.3987, 0.3679], ["Zn", "4b", 0.1001, 0.3088, 0.9843], ["Zn", "4b", 0.3162, 0.0974, 0.7966], ["Zn", "4b", 0.3934, 0.4032, 0.1831], ["Zn", "4b", 0.4173, 0.191, 0.6007], ["Ga", "2a", 0.0253, 0, 0.5308], ["Ga", "2a", 0.213, 0, 0.4074], ["Ga", "2a", 0.2948, 0, 0.056], ["Ga", "2a", 0.5348, 0, 0.6356], ["Ga", "2a", 0.6077, 0, -0.0265], ["Ga", "4b", 0.0496, 0.1429, 0.8021], ["Ga", "4b", 0.1008, 0.2091, 0.4951], ["Ga", "4b", 0.1845, 0.1602, 0.2119], ["Ga", "4b", 0.2767, 0.3478, 0.3848], ["Ga", "4b", 0.2567, 0.3542, 0.7953], ["Ga", "4b", 0.3935, 0.2178, 0.0831], ["Al", "2a", 0.8002, 0, 0.602]], "relaxed_in": "r²SCAN", "starting_structure": "a calculated one from the Alexandria database"}, "ground_state": {"method": "r²SCAN", "program": "dft", "energy_above_hull_meV_per_atom": 100, "magnetic_order": "none"}, "notes_on_the_results": {"notes": ["The plasma frequency is 4.68 eV at 13° from a, 4.65 along b and 4.39 at 13° from the normal to the ab plane, with a root mean square of 4.57. On their own k-mesh, these sums have 0.30 states per eV and atom at the Fermi level.", "The resistivity times λ is 16.0 × 10⁻¹⁶ Ω m² at 17° from a, 16.3 along b and 18.2 at 17° from the normal to the ab plane, with a harmonic mean of 16.8.", "These figures aren't quite converged: between the two densest k-meshes that were used, the lowest, the middle and the highest plasma frequency differ by 0.21, 0.17 and 0.18 eV, and their root mean square by 4%.", "The remaining notes are on the crystal's structure and ground state.", "The crystal's relaxation moved far from the starting structure."]}, "run_times": {"this_property": ["r²SCAN single point with band energies, 17 runs (29 atoms, 96 k-points): from 37 s (bands at 54 k-points) to 15 min (bands at 1,202 k-points) on 16 vCPUs, summing to 2.4 h.", "BoltzTraP2, band interpolation and Boltzmann transport, 5 runs (29 atoms): from 4 s (9 bands, 54 irreducible k-points) to 27 s (10 bands, 2,373 irreducible k-points) on 4 vCPUs (AMD EPYC), summing to 52 s.", "BoltzTraP2, band interpolation and Boltzmann transport (29 atoms, 10 bands, 7,216 irreducible k-points): 2.2 min on 32 vCPUs (AMD EPYC).", "Together these used 39 vCPU-hours."]}}